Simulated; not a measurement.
{"formula": "Cu2CdSnSe4", "space_group": "I-42m", "property": "core-level binding energy in X-ray photoemission", "of": {"line": "Se 3d5/2"}, "method": {"name": "HSE06 without the valence electrons' spin–orbit coupling, with a core electron taken out of one atom in a supercell of 64 atoms, and the valence electrons relaxed (ΔSCF)", "program": "dft", "known_error": "In our tests without moments, this calculation in HSE06 put 15 measured lines of elements past Ti too low by 0.4 to 2.8 eV, so only differences between one element's crystals should be set against measurements."}, "notes": ["Counted from the valence band's top, an energy tells as much of that top as of the atom's charge, and a spectrum that is counted from the Fermi level would lie higher.", "The energies are the calculation's own, with no measured line to set their scale. In the supercell, the DFT code's search for a lower state of the electrons was off. Satellites, vibrations and surfaces are left out.", "The remaining notes are on the crystal's structure and ground state.", "r²SCAN puts Cu's and Ag's filled d levels too high, so such a compound's gap is typically 0.6 to 1.1 eV too narrow, and can close."], "caution": "Some of these results are doubtful; see the notes after them.", "values": {"binding_energy_from_the_valence_band_top_eV": null, "counted_from": "the valence band's top"}, "structure": {"cell": {"a": 5.853, "c": 11.467}, "sites": [["Cu", "4d", 0, 0.5, 0.25], ["Cd", "2a", 0, 0, 0], ["Sn", "2b", 0, 0, 0.5], ["Se", "8i", 0.2441, 0.2441, 0.3595]], "relaxed_in": "r²SCAN", "starting_structure": "a measured one from the Crystallography Open Database"}, "ground_state": {"method": "r²SCAN", "program": "dft", "energy_above_hull_meV_per_atom": 7, "magnetic_order": "none"}, "notes_on_the_results": {"notes": ["The hole leaves the supercell charged, and the permittivity with which that is corrected for couldn't be calculated. So the energies are too low, by up to about 1.5 eV in a supercell of the usual size, and aren't counted as this crystal's values. The range over the sites needs no such correction.", "These are the figures that aren't counted. Se 53.12 eV.", "In HSE06 it has a gap of 0.6 eV on this calculation's k-points, where its ground state's own bands leave none. The zero is that of those few points."]}, "run_times": {"this_property": ["HSE06 single point (8 atoms, 128 k-points): 58 s on 16 vCPUs (AMD EPYC).", "HSE06 ΔSCF core-level binding energy from a ground state and a spin-polarised core-hole run (64 atoms, 9 k-points): 2.3 h on 32 vCPUs (Intel Xeon).", "r²SCAN single point, 2 runs (8 atoms): 11 s (72 k-points) and 14 s (128 k-points) on 4 vCPUs (AMD EPYC).", "r²SCAN ΔSCF core-level binding energy from a ground state and a spin-polarised core-hole run (64 atoms, 16 k-points): 11 min on 16 vCPUs (AMD EPYC).", "Together these used 78 vCPU-hours."]}}